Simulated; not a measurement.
{"formula": "YTiO3", "space_group": "Cc", "property": "surface energy and band edges", "of": {"face": "(0 1 0)", "termination": "Ti2O3, with 3 O at 0.22 Å beneath it as cut"}, "method": {"name": "r²SCAN+U (U = 1.4 eV on Ti) on a slab", "program": "dft"}, "notes": ["In the slab, the orbitals that have a U started from the crystal's own filling. The free atoms were slightly shaken. The outer ions' other fillings weren't searched, and one may lie lower.", "The slab is bare and stoichiometric. A learned potential (PET-OMat) chose its cut and starting positions, from which r²SCAN+U relaxed it.", "The remaining notes are on the crystal's structure and ground state.", "r²SCAN+U can choose the wrong magnetic order, or give one to a crystal that really has none.", "A U can give moments to a compound with one d electron that really has none, as it does the metal SrVO₃, and VO₂, whose ions really pair.", "With a U, an order of the d orbitals can distort a crystal far more than it really does."], "caution": "Some of these results are doubtful; see the notes after them.", "structure": {"cell": {"a": 10.591, "b": 6.117, "c": 11.811, "beta": 90.35}, "sites": [["Y", "4a", 0, 0.0021, 0], ["Y", "4a", 0.1618, 0.4982, 0.4586], ["Y", "4a", 0.3275, 0.0033, 0.0019], ["Ti", "4a", 0.1846, 0.1871, 0.7336], ["Ti", "4a", 0.3304, 0.3902, 0.2338], ["Ti", "4a", 0.4692, 0.1922, 0.734], ["O", "4a", 0.0047, 0.0045, 0.7166], ["O", "4a", 0.0064, 0.345, 0.0734], ["O", "4a", 0.158, 0.492, 0.2585], ["O", "4a", 0.1631, 0.1481, 0.9036], ["O", "4a", 0.1641, 0.193, 0.5625], ["O", "4a", 0.3184, 0.3535, 0.0717], ["O", "4a", 0.3299, 0.0105, 0.2122], ["O", "4a", 0.3444, 0.3228, 0.3923], ["O", "4a", 0.4808, 0.1782, 0.8961]], "relaxed_in": "r²SCAN+U (U = 1.4 eV on Ti)", "starting_structure": "a calculated one from the Alexandria database", "slab": {"atoms": 120, "thickness_A": 12.2, "surface_cell": {"a": 10.59, "b": 11.81, "gamma": 90.3}}}, "values": {"surface_energy_J_per_m2": null, "ionisation_energy_eV": null, "electron_affinity_eV": null}, "ground_state": {"method": "r²SCAN+U", "program": "dft", "energy_above_hull_meV_per_atom": 43, "magnetic_order": "antiferromagnetic", "kind_of_order_is_decided_in_this_method": false}, "notes_on_the_results": {"notes": ["Those differ slightly, which adds to the error of any difference between the runs, and can by itself fail a check.", "The slab, or the cell that it's set against, may not have kept the crystal's state of spins and orbitals. So its figures are unreliable, and none is given as a value.", "The cut breaks 9.6 Y–O (2.23 to 2.39 Å), 4.8 Ti–O (1.96 to 2.34 Å) and 3.2 Ti–Ti (2.95 to 3.01 Å) bonds per nm², for the two new faces together.", "The remaining notes are on the crystal's structure and ground state.", "The crystal's relaxation began in space group P6_3cm with 30 atoms in the primitive cell, and didn't keep that symmetry.", "The crystal lies 43 meV per atom above another structure of this formula, a measured one (COD 2101923) in space group Pnma.", "The magnetic order is undecided, since the lowest states are too close to rank with confidence."], "on_the_method": {"known_error": "None applies, since it gives no value."}}, "run_times": {"this_property": ["The learned potential PET-OMat, first guess at the structure, which DFT may not use (30 atoms): 12 s on 4 vCPUs (Intel Xeon).", "The learned potential PET-OMat, screening and relaxations of candidate slabs, 7 runs: from 15 s (at most 96 atoms) to 7.9 min (at most 96 atoms, 11 faces) on 16 vCPUs (AMD EPYC), summing to 19 min.", "r²SCAN+U single point, 9 runs (spin-polarised): from 34 s (30 atoms, 99 k-points) to 46 min (90 atoms, 45 k-points, cell with vacuum) on 16 vCPUs, summing to 96 min.", "r²SCAN+U single point (180 atoms, 9 k-points, spin-polarised, cell with vacuum): 61 min on 32 vCPUs (Intel Xeon).", "r²SCAN+U single point (90 atoms, 15 k-points, spin-polarised, cell with vacuum): 1.9 h on 16 vCPUs (Intel Xeon).", "r²SCAN+U single point, with its SCF unconverged (60 atoms, 25 k-points, spin-polarised, cell with vacuum): 58 min on 16 vCPUs (Intel Xeon).", "r²SCAN+U single point, unfinished, 2 runs (spin-polarised, cell with vacuum): 2.8 h (180 atoms, 30 k-points) and 5.0 h (60 atoms, 25 k-points) on 32 vCPUs (Intel Xeon).", "r²SCAN+U relaxation in a fixed cell, 2 runs (spin-polarised): 4.0 min (30 atoms, 99 k-points, 7 steps) and 27 min (120 atoms, 6 k-points, cell with vacuum, 14 steps) on 16 vCPUs (Intel Xeon).", "r²SCAN+U single point with band energies, 2 runs (30 atoms, bands at 1 k-point, spin-polarised): 18 s (50 k-points) and 39 s (24 k-points) on 16 vCPUs.", "HSE06 single point with band energies (30 atoms, 24 k-points, bands at 4 k-points, spin-polarised): 4.0 min on 16 vCPUs (AMD EPYC).", "Together these used 367 vCPU-hours.", "These runs were for 6 cuts of its faces together."]}}